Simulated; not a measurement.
{"formula": "YGa3(BO3)4", "space_group": "R32", "property": "electronic permittivity and Born charges", "method": {"name": "HSE06 perturbation theory, with the ions held, on the structure from r²SCAN", "program": "dft", "known_error": "In our tests of HSE06 on 19 crystals without moments, the electronic permittivity was typically 2% from the measured one, and at worst 35% too low."}, "notes": ["The indices and the reflectance, at normal incidence, hold well below the gap and above the vibrations, and the polarisability is by Clausius and Mossotti's relation. A single permittivity is a mean over directions, and the single index and the reflectance follow from the mean electronic permittivity. The principal indices are listed lowest first, and the birefringence is their spread.", "Tensors have x along a and y in the plane of a and b, and a Born tensor is that of the atom at its site's listed position, with a row for each direction of the field. An element's sites are numbered in the structure's order.", "The structure's stability wasn't tested in HSE06.", "The remaining notes are on the crystal's structure and ground state.", "The gap in r²SCAN is typically 20 to 30% too narrow, by our tests."], "values": {"electronic_permittivity": 3.22, "refractive_index": 1.79, "principal_refractive_indices": [1.74, 1.82, 1.82], "birefringence": 0.08, "reflectance_below_the_gap": 0.081, "electronic_polarisability_Å3_per_formula_unit": 19.4, "electronic_permittivity_tensor": [[3.31, 0, 0], [0, 3.31, 0], [0, 0, 3.03]], "born_charges_e": [{"site": "Y", "mean": 3.8, "tensor": [[3.83, 0, 0], [0, 3.83, 0], [0, 0, 3.76]]}, {"site": "Ga", "mean": 3.43, "tensor": [[3.41, 0, 0], [0, 3.44, 0.04], [0, 0.04, 3.46]]}, {"site": "B1", "mean": 2.33, "tensor": [[3.06, 0, 0], [0, 3.06, 0], [0, 0, 0.88]]}, {"site": "B2", "mean": 2.25, "tensor": [[2.71, 0, 0], [0, 3.0, 0.09], [0, 0.1, 1.04]]}, {"site": "O1", "mean": -1.94, "tensor": [[-2.74, 0, 0], [0, -1.61, -0.19], [0, -0.16, -1.46]]}, {"site": "O2", "mean": -1.92, "tensor": [[-2.83, 0, 0], [0, -1.45, -0.32], [0, -0.26, -1.47]]}, {"site": "O3", "mean": -1.94, "tensor": [[-2.61, 0.04, -0.18], [0.01, -1.65, -0.39], [-0.18, -0.36, -1.56]]}]}, "structure": {"cell": {"a": 9.45, "c": 7.433}, "sites": [["Y", "3a", 0, 0, 0], ["Ga", "9d", 0.5511, 0, 0], ["B", "3b", 0, 0, 0.5], ["B", "9e", 0.4465, 0, 0.5], ["O", "9e", 0.5919, 0, 0.5], ["O", "9e", 0.8543, 0, 0.5], ["O", "18f", 0.0272, 0.2123, 0.1832]], "relaxed_in": "r²SCAN", "starting_structure": "a calculated one from the Materials Project"}, "ground_state": {"method": "r²SCAN", "program": "dft", "energy_above_hull_meV_per_atom": 5, "magnetic_order": "none"}, "run_times": {"this_property": ["HSE06 single point (20 atoms, 3×3×3 k-mesh): 11 s on 16 vCPUs (AMD EPYC).", "HSE06 DFPT permittivity and Born charges with their ground state (20 atoms, 3×3×3 k-mesh, further k-points of its own for the field's response): 52 s on 16 vCPUs (AMD EPYC).", "Together these used 17 vCPU-minutes."]}}